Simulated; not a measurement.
{"formula": "In2TiO5", "space_group": "Pnma", "property": "point defect", "of": {"defect": "Al on Ti's site"}, "method": {"name": "r²SCAN supercell at one k-point, searched from several starting structures in PBEsol, relaxed in VASP, given its energies by single points in our DFT code, corrected for its size, and set against HSE06's band edges", "program": "VASP 6.6.1 for the supercells' structures, with our DFT code for their energies, our DFT code for the band edges and the permittivity, and pydefect 0.10.1 for the correction", "known_error": "Twenty-four acceptors' levels were 0.26 eV from measured ones on average, and mostly too deep; formation energies were 0.5 eV off for Schottky and Frenkel pairs, nearly all in halides, and a like calculation of neutral oxygen vacancies was 0.8 eV off. All those tests but the oxygen vacancies' had VASP's energies for the supercells, and not our DFT code's. The cells weren't relaxed again in our DFT code, which would usually change the energies only slightly. A capture's relaxation and emission peak are more sensitive to that."}, "notes": ["Charges from +3 to −1 were calculated, in a supercell of 128 atoms whose images lie 10.1 Å apart. There, at one mean-value k-point, away from Γ, VASP relaxed 13 defect structures with PBEsol, and then, with r²SCAN, the best at each charge that the defect held. A relaxation stops, often at its first step in the second functional, once it is predicted to gain under 4 meV more in the first or 8 meV in the second, and that gain is counted. One that runs out of steps may have up to 50 meV left. The size correction (after Kumagai and Oba) uses a static permittivity of 18 to 28 by axis.", "Only the nearest neighbours are listed, so longer bonds may be left out. In such a compound of Ti, HSE06's gap may be too wide as well as too narrow, and the levels' depths err with it. The edges' error also passes into the formation energies of charged states, and of those with a shallow or localised carrier.", "The remaining notes are on the crystal's structure and ground state.", "The gap in r²SCAN is typically 20 to 30% too narrow, by our tests."], "structure": {"cell": {"a": 7.277, "b": 3.5, "c": 14.955}, "sites": [["In", "4c", 0.0999, 0.25, 0.0835], ["In", "4c", 0.1725, 0.25, 0.7395], ["Ti", "4c", 0.1088, 0.25, 0.4222], ["O", "4c", 0.2411, 0.25, 0.3195], ["O", "4c", 0.3464, 0.25, 0.4957], ["O", "4c", 0.3714, 0.25, 0.1487], ["O", "4c", 0.4264, 0.25, 0.9545], ["O", "4c", 0.4391, 0.25, 0.6756]], "relaxed_in": "r²SCAN", "starting_structure": "a calculated one from the Materials Project"}, "values": {"host_band_gap_eV": 3.69, "stable_charges": [2, 0, -1], "further_charges_may_be_stable": true, "transition_levels": [{"charges": "+2/0", "above_valence_band_eV": 0.95, "below_conduction_band_eV": 2.74}, {"charges": "0/-1", "above_valence_band_eV": 1.21, "below_conduction_band_eV": 2.49}], "formation_energy_with_fermi_level_at_valence_band_top_eV": {"+2": -0.13, "+1": null, "0": 1.77, "-1": 2.98}, "formation_energy_with_fermi_level_in_mid_gap_eV": 1.13, "growth_for_these_energies": {"favours_the_defect": "most", "chemical_potentials_from_elements_at_0_K_eV": {"Al": -6.62, "Ti": -7.78}, "in_equilibrium_with": ["O₂ gas at 1000 K and 1 bar", "solid In₂O₃ from the Materials Project", "solid Al₂O₃ from the Materials Project"]}, "unpaired_electrons": {"+2": 1, "0": 1, "-1": 0}, "capture_of_a_carrier": {"charge_before": 0, "captures": "electron", "zero_phonon_line_eV": 2.48, "relaxation_energy_eV": 1.09, "mean_phonon_energy_meV": 54, "huang_rhys_factor": 20.3, "classical_barrier_to_nonradiative_capture_eV": 0.45, "emission_peak_if_radiative_eV": 1.4, "emission_width_at_300_K_eV": 0.65}}, "ground_state": {"method": "r²SCAN", "program": "our DFT code", "energy_above_hull_meV_per_atom": 0, "magnetic_order": "none"}, "notes_on_the_results": {"notes": ["Aligned by the mean electrostatic potential, HSE06's valence-band top lies 0.70 eV below r²SCAN's, and its conduction-band bottom 0.25 eV above r²SCAN's, whose gap is 2.74 eV with the supercell's settings. Unless it is said below, a deep level stays put while those edges move, so its depth changes by that edge's shift.", "The formation energies and levels are from single points in our DFT code with r²SCAN, at the same k-point, on the structures that VASP relaxed: the perfect cell's and the defect's at charges of +3, +2, +1, 0 and −1. The elements' energies are our DFT code's too, as the chemical potentials are. The structures, the spins, the orbitals that decide which states count and the relaxation that follows a capture are VASP's. So are r²SCAN's own gap and band edges above.", "The level (+2/0) takes more than one electron at once, but a charge between may be stable, so a negative U isn't shown.", "At a charge of −1, it has 5 O at 1.78 to 1.98 Å, where Ti had 5 O at 1.81 to 2.05 Å. At a charge of 0, with one unpaired electron and 66% of the atoms' spin on one O, it has 6 O at 1.77 to 2.01 Å, where Ti had 5 O at 1.81 to 2.05 Å. At a charge of +2, with one unpaired electron and 69% of the atoms' spin on two O, it has 6 O at 1.70 to 2.00 Å, where Ti had 5 O at 1.81 to 2.05 Å, and lies 0.4 Å off the site, and 2 O atoms have moved 0.9 Å off their sites.", "At a charge of 0 the defect can capture an electron from the conduction-band bottom, which frees 2.48 eV. The atoms then move, by 3.1 amu^½ Å in mass-weighted distance, and give 1.09 eV to phonons, so the emission peaks at 1.40 eV. Of that relaxation, 0.25 eV is the correction for the cell's size, mostly for the ions' polarisation beyond it. The motion and its forces are only those within the cell. By the forces that set off that motion, the phonons' mean energy is 54 meV, and so the Huang–Rhys factor is 20. That makes the band 0.57 eV wide at half its height in the cold, and 0.65 eV at 300 K. The two states' parabolas cross 0.45 eV up, which is the classical barrier to capture without light. Any error in HSE06's gap passes into these energies. Stiff modes rule the phonons' mean energy, so the Huang–Rhys factor is a lower bound. In our tests in GaN, this method's emission peaks were 0.15 to 0.9 eV too low.", "O₂ is taken as no richer than at 1000 K and 1 bar, and all else is at 0 K. With the Fermi level near enough to the valence-band top, or less than 0.71 eV below the conduction-band bottom, its energy is below zero, so it would form until it had pushed the Fermi level back.", "With two or more holes, this defect may have a lower structure than the search found, since two O atoms can then bond, and not every pair was tried. So the values that this is likeliest to change aren't given, and the others are for the structures that were found."]}, "run_times": {"this_property": ["Our DFT code, r²SCAN single point, 7 runs: from 18 s (32 atoms, 30 k-points) to 2.4 min (128 atoms, 1 k-point, spin-polarised) on 4 vCPUs, summing to 9.5 min.", "Our DFT code, HSE06 single point with band energies (32 atoms, 30 k-points, bands at 3 k-points): 3.9 min on 16 vCPUs (AMD EPYC).", "Our DFT code, r²SCAN single point with band energies (32 atoms, 64 k-points, bands at 4 k-points): 13 s on 16 vCPUs (AMD EPYC).", "Our DFT code, r²SCAN DFPT Γ-point phonons, permittivity and Born charges with their ground state (32 atoms, 42 k-points, further k-points of its own for the field's response): 1.8 min on 16 vCPUs (AMD EPYC).", "pydefect, finite-size charge corrections, 16 runs: 2 to 3 s each on 4 vCPUs (Intel Xeon), summing to 34 s.", "Its runs, timed or not, include those on the perfect crystal, and any on an element, but not those behind its hull of competing phases."]}}